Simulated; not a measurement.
{"formula": "Ca2V2O7", "space_group": "C2/m", "property": "Seebeck coefficient against doping and temperature", "of": {"carriers": "electrons"}, "method": {"name": "Boltzmann equation at a constant relaxation time, on HSE06's bands with spin–orbit coupling, as our own script fitted them to its levels and r²SCAN's", "program": "The DFT code and BoltzTraP2 26.3.1", "known_error": "In our only tests with gaps over 1 eV in r²SCAN, on three oxides and TiCoSb, whose gaps reach 2.2 eV, it fell short of all 14 measured coefficients, typically by a third."}, "notes": ["BoltzTraP2 interpolated the bands from 158 k-points that symmetry leaves distinct, and misses further points near the edges by about 2 meV.", "Each mass is that of one parabolic band with as many electrons and the same conductivity or Seebeck coefficient.", "While one sign of carrier conducts, the coefficient depends on how the relaxation time changes with energy, and not on its length. The second set of values has scattering in proportion to the density of states, which in doped crystals missed measurements by more, nearly always falling short, and sometimes had the wrong sign.", "Doping only moves the Fermi level in the static crystal's bands, which is crude at 10²¹ per cm³. Phonon drag and polarons are left out, and whether the crystal can be so doped or so heated isn't calculated.", "The remaining notes are on the crystal's structure and ground state.", "In our tests on thirteen oxides of pentavalent V, the gap in r²SCAN was from 13% narrower than the measured one to 30% wider, and more often wider."], "caution": "Some of these results are doubtful; see the notes after them.", "structure": {"cell": {"a": 7.221, "b": 9.262, "c": 4.951, "beta": 102.31}, "sites": [["Ca", "4g", 0, 0.3054, 0], ["V", "4i", 0.225, 0, 0.4105], ["O", "2c", 0, 0, 0.5], ["O", "4i", 0.3864, 0, 0.7123], ["O", "8j", 0.2408, 0.1503, 0.2227]], "relaxed_in": "r²SCAN", "starting_structure": "a calculated one from the Alexandria database"}, "values": {"net_doping_per_cm3": [1e+18, 1e+19, 1e+20, 1e+21], "seebeck_coefficient_microvolt_per_K": {"300 K": [-674, -476, -279, -105], "600 K": [-769, -570, -373, -184], "900 K": [-814, -616, -418, -222]}, "seebeck_coefficient_with_scattering_by_density_of_states_microvolt_per_K": {"300 K": [-642, -443, -244, -37], "600 K": [-711, -513, -314, -117], "900 K": [-762, -564, -366, -169]}, "seebeck_coefficient_by_axis_microvolt_per_K": {"best conducting": {"300 K": [-672, -474, -276, -101], "600 K": [-762, -564, -366, -177], "900 K": [-807, -609, -411, -215]}, "second": {"300 K": [-673, -475, -277, -101], "600 K": [-769, -570, -373, -184], "900 K": [-815, -616, -418, -222]}, "third": {"300 K": [-876, -678, -484, -277], "600 K": [-884, -686, -486, -279], "900 K": [-882, -683, -484, -282]}}, "conductivity_over_relaxation_time_1e18_per_ohm_m_s": {"300 K": [0.012, 0.12, 1.2, 9.2], "600 K": [0.0067, 0.067, 0.66, 5.6], "900 K": [0.0042, 0.042, 0.42, 3.8]}, "conductivity_over_relaxation_time_by_axis_1e18_per_ohm_m_s": {"best conducting": {"300 K": [0.022, 0.22, 2.1, 17], "600 K": [0.012, 0.12, 1.1, 9.7], "900 K": [0.0072, 0.071, 0.71, 6.3]}, "second": {"300 K": [0.014, 0.14, 1.4, 10], "600 K": [0.0078, 0.077, 0.76, 6.4], "900 K": [0.0049, 0.049, 0.48, 4.3]}, "third": {"300 K": [0.00032, 0.0032, 0.034, 0.66], "600 K": [0.00069, 0.0069, 0.07, 0.76], "900 K": [0.00066, 0.0066, 0.066, 0.66]}}, "fermi_level_above_the_conduction_band_bottom_eV": {"300 K": [-0.15, -0.09, -0.03, 0.06], "600 K": [-0.37, -0.25, -0.13, 0.0], "900 K": [-0.61, -0.43, -0.25, -0.06]}, "conductivity_mass_in_electron_masses": {"300 K": [2.3, 2.3, 2.4, 3.1], "600 K": [4.2, 4.2, 4.3, 5.0], "900 K": [6.7, 6.7, 6.7, 7.5]}, "seebeck_mass_in_electron_masses": {"300 K": [4.1, 4.1, 4.0, 3.8], "600 K": [4.2, 4.2, 4.2, 4.2], "900 K": [4.0, 4.0, 4.0, 3.9]}, "highest_power_factor_over_relaxation_time_1e10_W_per_m_K2_s": {"300 K": 12, "600 K": 19, "900 K": 19}, "doping_at_that_power_factor_per_cm3": {"300 K": 4e+20, "600 K": 1e+21, "900 K": 1e+21}, "seebeck_coefficient_at_that_power_factor_microvolt_per_K": {"300 K": -171, "600 K": -184, "900 K": -222}, "gap_of_these_bands_eV": 4.78}, "ground_state": {"method": "r²SCAN", "program": "dft", "energy_above_hull_meV_per_atom": 0, "magnetic_order": "none"}, "notes_on_the_results": {"notes": ["The bands are r²SCAN's, corrected by a fit to HSE06's own levels at 56 k-points. Near the edges the fit misses a point that is left out of it by about 6 meV, on average.", "The bands have a gap of 4.78 eV, against a gap of 3.61 eV in r²SCAN with spin–orbit coupling.", "Within 0.3 eV of their bottom, the conduction bands have minima at the zone-boundary point k = (0.5, 0.5, 0) (one valley), at a point near k = (0.42, 0.08, −0.11) (2 valleys, 0.09 eV higher) and at the zone-boundary point k = (0, 1, 0.5) (one valley, 0.10 eV higher). Here k is in the reciprocal axes of the conventional cell. Valleys with a barrier of under 15 meV between them count as one.", "The values without an axis are for grains of all orientations side by side. In so low a symmetry the axes are the conductivity's principal ones, which are found anew at each doping and temperature. It can conduct under 5% as well along the third as it does at best, so the coefficient there is of little use.", "The highest power factor is sought among the dopings of 10¹⁷ to 10²¹ per cm³ that give the coefficient the carriers' own sign, and leave the Fermi level within 0.5 eV of the gap. At 600 and 900 K it is still rising at one of those limits."]}, "run_times": {"this_property": ["r²SCAN+SOC single point with band energies, 4 runs (11 atoms, 60 k-points): from 8 s (bands at 11 k-points) to 21 s (bands at 85 k-points) on 16 vCPUs (AMD EPYC), summing to 60 s.", "Gaussian-process model of a hybrid's correction to the bands, 3 runs: 2 s each on 4 vCPUs (AMD EPYC), summing to 6 s.", "HSE06+SOC single point with band energies, 2 runs (11 atoms, 24 k-points, light settings): 75 s (bands at 25 k-points) and 76 s (bands at 20 k-points) on 16 vCPUs (AMD EPYC).", "BoltzTraP2, band interpolation and Boltzmann transport (11 atoms, 12 bands, 158 irreducible k-points): 7 s on 4 vCPUs (AMD EPYC).", "BoltzTraP2, band interpolation and search for valleys (11 atoms, 12 bands, 158 irreducible k-points): 3 s on 4 vCPUs (AMD EPYC).", "Together these used 57 vCPU-minutes."]}}